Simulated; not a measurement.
{"formula": "HfAl", "space_group": "Cmcm", "property": "Bader charges", "method": {"name": "r²SCAN, with Bader's analysis of the density", "program": "our DFT code", "known_error": "In our tests on over 100 crystals, our DFT code's and VASP's mean charges of an element differed by 0.01 e in the median, and by about 0.3 e at most, in perchlorates, where our DFT code's match a calculation with all the electrons."}, "notes": ["A Bader charge is not an oxidation state: in a salt it's usually smaller, and in an alloy it also counts how the atoms share the space.", "Our own script averages the atoms' charges, and gives any maximum of the density on a bond between two like atoms of a non-metal or metalloid to those atoms.", "Electrons between the atoms, as in an electride, count as an atom's unless the density has a maximum there.", "The values leave out spin–orbit coupling."], "caution": "The crystal's structure or ground state is in some doubt; see the notes after the results.", "values": {"mean_charges_e": {"Hf": 0.9, "Al": -0.9}, "mean_basin_volumes_Å3": {"Hf": 17.7, "Al": 19.8}}, "structure": {"cell": {"a": 3.25, "b": 10.818, "c": 4.272}, "sites": [["Hf", "4c", 0, 0.1627, 0.25], ["Al", "4c", 0, 0.4298, 0.25]], "relaxed_in": "r²SCAN", "starting_structure": "a calculated one from the Materials Project"}, "ground_state": {"method": "r²SCAN", "program": "our DFT code", "energy_above_hull_meV_per_atom": 20, "magnetic_order": "none"}, "notes_on_the_results": {"notes": ["The remaining notes are on the crystal's structure and ground state.", "Learned potentials relaxed some other structures of this formula and put them higher, and DFT didn't calculate them, so one may still be lower."]}, "run_times": {"this_property": ["Our DFT code, r²SCAN single point with Bader charges (4 atoms, 2,880 k-points): 19 s on 4 vCPUs (AMD EPYC)."]}}